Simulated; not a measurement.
{"formula": "Sr2Au3Ga4Sb", "space_group": "P-4m2", "property": "relaxed structure and formation energy", "method": {"name": "r²SCAN", "program": "our DFT code", "known_error": "On alloys and other crystals with few anions or none in our tests, it missed measured formation enthalpies by 0.05 eV per atom and volumes by 1.5% on average. Its competing phases and elements may have used any of our builds. Put on one zero, their energies agreed within 0.13 meV per atom in nine of ten, but about one magnetic run in fifty ended in another state."}, "notes": ["A learned potential took the relaxation's first steps, and DFT finished it. No distortion of lower symmetry was looked for, except any that an order of spins or orbitals brings, so the crystal may be unstable against one.", "The values with spin–orbit coupling rest on a further run, with no atom moved. All the others leave it out. In our tests on six compounds, our DFT code and VASP differed by 0.01 eV per atom on average in the coupling's effect on the formation energy.", "The hull is built from a list of measured and predicted phases of these elements, in the same method. Most of those were relaxed by a learned potential and then loosely by DFT, which in a few left the potential's cell as it was.", "In our tests the cohesive energies of 22 transition metals missed by 0.4 eV per atom on average, and a compound carries its elements' errors in proportion.", "The states at the Fermi level are averaged over about 0.1 eV.", "A label such as Au1 counts that element's sites, in the structure's order.", "Our list of phases has no other structure of this formula, so none was compared."], "structure": {"cell": {"a": 4.51, "c": 10.972}, "sites": [["Sr", "2g", 0, 0.5, 0.2583], ["Au", "1a", 0, 0, 0], ["Au", "2g", 0, 0.5, 0.6224], ["Ga", "1c", 0.5, 0.5, 0.5], ["Ga", "1d", 0, 0, 0.5], ["Ga", "2g", 0, 0.5, 0.8528], ["Sb", "1b", 0.5, 0.5, 0]], "relaxed_in": "r²SCAN", "before_relaxation": {"source": "a calculated one from the Alexandria database", "space_group": "P-4m2", "cell": {"a": 4.538, "c": 11.195}, "sites": [["Sr", "2g", 0, 0.5, 0.2591], ["Au", "1a", 0, 0, 0], ["Au", "2g", 0, 0.5, 0.6242], ["Ga", "1c", 0.5, 0.5, 0.5], ["Ga", "1d", 0, 0, 0.5], ["Ga", "2g", 0, 0.5, 0.8525], ["Sb", "1b", 0.5, 0.5, 0]]}}, "values": {"formation_energy_eV_per_atom": -0.587, "energy_above_hull_meV_per_atom": 68, "cohesive_energy_eV_per_atom": 3.36, "band_gap_eV": 0.0, "states_at_fermi_level_per_eV_per_atom": 0.31, "unenhanced_sommerfeld_coefficient_mJ_per_K2_per_mol_of_atoms": 0.74, "density_g_per_cm3": 8.68, "volume_Å3_per_atom": 22.32, "magnetic_order": "none", "formation_energy_with_spin_orbit_eV_per_atom": -0.601, "band_gap_with_spin_orbit_eV": 0.0, "states_at_fermi_level_with_spin_orbit_per_eV_per_atom": 0.32, "dimensions_of_bonding": 3, "is_polar": false, "nearest_neighbours_Å": {"Au–Ga": 2.53, "Ga–Sb": 2.77, "Sr–Ga": 3.41}, "neighbours": {"Sr": "8 Ga (4 at 3.41 and 4 at 3.48 Å), 6 Au (4 at 3.45 and 2 at 3.62 Å) and 2 Sb at 3.62 Å", "Au1": "4 Ga at 2.77 Å, 4 Sb at 3.19 Å and 4 Sr at 3.62 Å [distorted cuboctahedron]", "Au2": "5 Ga (1 at 2.53 and 4 at 2.62 Å) and 4 Sr at 3.45 Å", "Ga1 and Ga2": "4 Au at 2.62 Å, 4 Ga at 3.19 Å and 4 Sr at 3.48 Å", "Ga3": "3 Au (1 at 2.53 and 2 at 2.77 Å), 2 Sb at 2.77 Å and 4 Sr at 3.41 Å", "Sb": "4 Ga at 2.77 Å, 4 Au at 3.19 Å and 4 Sr at 3.62 Å [distorted cuboctahedron]"}, "lowest_mixture_of_other_formulas": [{"formula": "SrAuGa3", "space_group": "Cmcm", "share_of_atoms": 0.333, "formation_energy_eV_per_atom": -0.593, "structure_is_by_analogy": true}, {"formula": "SrAuSb", "space_group": "P6_3/mmc", "share_of_atoms": 0.3, "formation_energy_eV_per_atom": -1.019}, {"formula": "AuGa2", "space_group": "Fm-3m", "share_of_atoms": 0.2, "formation_energy_eV_per_atom": -0.225, "structure_is_from": "the Materials Project"}, {"formula": "SrAu2Ga2", "space_group": "P4/nmm", "share_of_atoms": 0.167, "formation_energy_eV_per_atom": -0.64, "structure_is_from": "the Materials Project"}], "energy_above_that_mixture_meV_per_atom": 68}, "notes_on_the_results": {"notes": ["The formation energy is relative to fcc Sr (ferromagnetic in r²SCAN, unlike the real metal; the moments lower that metal by about 8 meV per Sr atom), fcc Au, α-Ga and rhombohedral Sb.", "No lower state came from starting with parallel spins."]}, "run_times": {"relaxation_and_ground_state": ["The learned potential PET-MAD, first guess at the structure, which DFT may not use (10 atoms): 11 s on 4 vCPUs (Intel Xeon).", "Our DFT code, r²SCAN single point, 5 runs (10 atoms): from 17 s (75 k-points, spin-polarised) to 36 s (384 k-points) on 4 vCPUs, summing to 1.9 min.", "Our DFT code, r²SCAN relaxation (10 atoms, 192 k-points, 5 steps): 10 s on 16 vCPUs (AMD EPYC).", "Our DFT code, r²SCAN single point with band energies (10 atoms, 196 k-points, bands at 121 k-points): 11 s on 16 vCPUs (AMD EPYC).", "Our DFT code, r²SCAN single point with density of states (10 atoms, 147 k-points, 1,176-point k-mesh for the density of states): 31 s on 16 vCPUs (AMD EPYC).", "Our DFT code, r²SCAN+SOC single point with density of states (10 atoms, 147 k-points, 1,176-point k-mesh for the density of states): 37 s on 16 vCPUs (AMD EPYC).", "Together these used 32 vCPU-minutes."]}}